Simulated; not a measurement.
{"formula": "Ca2RuGa3", "space_group": "P6_3/mmc", "property": "optical response and colour of a metal", "method": {"name": "r²SCAN", "program": "dft", "known_error": "In our tests on 21 metals, its reflectance near 633 nm missed the measured one by 4 percentage points in the median, but by 19 to 28 in copper, TiN and AuAl₂, and in an earlier test by 38 in VN."}, "notes": ["The spectrum is that of independent particles, without local fields or spin–orbit coupling. The free electrons' damping isn't calculated, but taken as 0.1 eV. The transitions between bands are smeared by 0.1 eV, and their lifetimes, which would smooth peaks and dips, are left out.", "A reflectance is a flat surface's at normal incidence, and the colour is that of its mirror reflection in daylight. They and ε are means over polarisations. The film is free-standing and has that mean ε, and the sunlight is AM1.5G. The sphere is far smaller than the wavelength, and a value for a range is a mean over photon energy.", "The lowest plasmon is taken as the first energy at which ε₁ rises through zero with an ε₂ under 2, or under 5 if that zero is sharp. The strongest peak of energy loss can lie far higher. Over 8 eV ε₁ often grazes zero, so the plasmon can be many eV wide, and another zero could have counted. Its energy hasn't been tested against measurement."], "structure": {"cell": {"a": 5.535, "c": 8.666}, "sites": [["Ca", "4f", "1/3", "2/3", 0.0502], ["Ru", "2a", 0, 0, 0], ["Ga", "6h", 0.8407, 0.6814, 0.25]], "relaxed_in": "r²SCAN", "starting_structure": "a calculated one from the Open Quantum Materials Database"}, "values": {"unscreened_plasma_energy_of_free_electrons_eV": 3.17, "least_unscreened_plasma_energy_over_polarisations_eV": 3.08, "polarisation_of_plasmon_and_onset": "none, as they are those of the mean ε", "lowest_plasmon_eV": 13.83, "interband_onset_eV": null, "reflectance_percent": {"450 nm": 56, "550 nm": 53, "633 nm": 53, "650 nm": 53}, "permittivity_at_633_nm": {"ε1": 7.0, "ε2": 21}, "interband_ε2": {"0.5 eV": 68, "0.75 eV": 47, "1 eV": 21, "1.25 eV": 15, "1.5 eV": 14, "2 eV": 21, "3 eV": 13, "5 eV": 7.0}, "colour_CIELAB": {"L*": 78, "a*": -1, "b*": -2, "C*": 2}, "sunlight_absorbed_by_an_opaque_piece_percent": 45, "daylight_through_a_10_nm_film_percent": 21, "width_of_hyperbolic_range_eV": 0.0, "absorption_of_a_small_sphere_in_water_um2_per_um3": {"400 to 700 nm": 15, "700 to 1350 nm": 6.4}, "mean_interband_ε2_from_800_to_2500_nm": 30}, "ground_state": {"method": "r²SCAN", "program": "dft", "energy_above_hull_meV_per_atom": 0, "magnetic_order": "none"}, "notes_on_the_results": {"notes": ["The free electrons' plasma energy is 3.17 eV (3.1 across c and 3.3 along c). The mean ε₁ first rises through zero at 1.31 eV, but with an ε₂ of 15 that is too damped to count as a plasmon. The lowest zero that is sharp, or has little loss, is the plasmon at 13.83 eV.", "Up to 8 eV, the mean ε₂ of the transitions between bands has a local peak of 22 at 2.4 eV. It is already over 1 at 0.3 eV, the lowest energy that is looked at, so no onset is given. A clear window, in which it stays under 1 just above the plasmon, is looked for only where the plasmon lies under 5 eV.", "At 633 nm, by axis, ε is 13 + 24i across c and −4.9 + 15i along c. Depending on the polarisation, it reflects 52% across c and 56% along c, a contrast of 5 points by the unrounded values.", "Between 0.5 and 5 eV, a small sphere of it in water absorbs with its most prominent peak at 1.14 eV, where its cross-section for each volume is 8.2 μm² per μm³ and ε is −0.79 + 11i for the polarisation that absorbs most. By 5 eV that cross-section has risen further, to 64. The sphere's plasmon needs ε₁ near −3.5 and a small ε₂.", "From 1.16 eV to 2.51 eV, ε₁ is negative for one polarisation and positive for another, and that is the widest of several such stretches. But to count as hyperbolic it has to be larger in size than ε₂ in both, and no such range is 0.05 eV wide. Within that stretch it comes nearest at 1.29 eV, where ε is 5.5 + 10i across c and −13 + 24i along c."]}, "run_times": {"this_property": ["r²SCAN single point with independent-particle optics (12 atoms, 320 k-points, 175 bands, k·p interpolation between the k-points): 1.8 min on 4 vCPUs (AMD EPYC)."]}}